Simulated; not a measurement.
{"formula": "In8As7P", "space_group": "F-43m", "property": "point defect", "of": {"defect": "As vacancy", "site": ["As", "4a", 0, 0, 0]}, "method": {"name": "r²SCAN+rVV10 supercell at one k-point, searched from several starting structures in PBEsol, corrected for its size, and set against HSE06's band edges", "program": "VASP 6.6.1, with our DFT code for the band edges and the permittivity, and pydefect 0.10.1 for the correction", "known_error": "Seven anion vacancies' levels were 0.6 eV from measured ones on average; formation energies were 0.5 eV off for Schottky and Frenkel pairs, nearly all in halides, and a like calculation of neutral oxygen vacancies was 0.8 eV off."}, "caution": "Some of these results are doubtful; see the notes after them.", "structure": {"cell": {"a": 12.114}, "sites": [["In", "16e", 0.1251, 0.1251, 0.1251], ["In", "16e", 0.6228, 0.6228, 0.6228], ["As", "4a", 0, 0, 0], ["As", "24g", 0.5004, 0.25, 0.25], ["P", "4b", 0.5, 0.5, 0.5]], "relaxed_in": "r²SCAN+rVV10", "starting_structure": "an ordered model of a disordered alloy, made by putting other elements into a structure from the Materials Project or the Crystallography Open Database and relaxing it with the learned potential PET-OMat"}, "values": {"host_band_gap_eV": 0.53, "stable_charges": [1, 0], "further_charges_may_be_stable": true, "transition_levels": [{"charges": "+1/0", "above_valence_band_eV": 0.53, "below_conduction_band_eV": 0.0, "kind": "shallow donor"}], "formation_energy_with_fermi_level_at_valence_band_top_eV": {"+3": 1.58, "+2": 1.82, "+1": 1.37, "0": 1.9}, "formation_energy_with_fermi_level_in_mid_gap_eV": 1.63, "growth_for_these_energies": {"favours_the_defect": "most", "chemical_potentials_from_elements_at_0_K_eV": {"As": -0.72}, "in_equilibrium_with": ["elemental In", "solid InP from the Materials Project"]}, "opposite_growth": {"chemical_potentials_from_elements_at_0_K_eV": {"As": -0.01}, "in_equilibrium_with": ["elemental P", "solid InAs from the Materials Project"], "adds_to_formation_energy_eV": 0.71}}, "ground_state": {"method": "r²SCAN+rVV10", "program": "our DFT code", "energy_above_hull_meV_per_atom": 2, "magnetic_order": "none"}, "notes_on_the_results": {"notes": ["Charges from +3 to +1 were calculated, in a supercell of 64 atoms whose images lie 12.1 Å apart. There, at one mean-value k-point, away from Γ, VASP relaxed eight defect structures with PBEsol, and then, with r²SCAN+rVV10, the best at each charge that the defect held. A relaxation stops, often at its first step in the second functional, once it is predicted to gain under 4 meV more in the first or 8 meV in the second, and that gain is counted. One that runs out of steps may have up to 50 meV left. The size correction (after Kumagai and Oba) uses a static permittivity of 14.5, from our DFT code's perturbation theory with r²SCAN. That functional gives this crystal a direct gap of only 0.26 eV, so the permittivity is a rough one, from a coarse k-mesh that avoids the points of high symmetry. Of two sites it is on the one that is lowest at a charge of +3, by 0.25 eV in PBEsol. Its other charges were started only there, and on another site its levels may differ.", "Aligned by the mean electrostatic potential, HSE06's valence-band top lies 0.15 eV below r²SCAN+rVV10's, and its conduction-band bottom 0.15 eV above r²SCAN+rVV10's, whose gap is 0.23 eV with the supercell's settings. Unless it is said below, a deep level stays put while those edges move, so its depth changes by that edge's shift.", "The level (+1/0) is shallow: no supercell had that charge, and a hydrogen-like model with a calculated band mass of 0.051 free-electron masses binds it by under 0.01 eV.", "At a charge of +1, its 4 nearest In (at first 2.63 Å away) move by up to 0.5 Å outwards and 0.5 Å inwards.", "At a charge of +3 it or the atoms near it can rearrange, but the best such structure that was found misses being stable by 0.21 eV where it comes nearest: its 4 nearest In (at first 2.63 Å away) move about 0.55 Å outwards.", "These energies put the crystal 2 meV per atom above its competing phases of other formulas, which is within the functional's error, so it is taken as level with them, which narrows the chemical potentials' range or fixes them.", "No run was made at a charge of 0, so a deeper state there isn't ruled out. No run was made at a negative charge, since the search stops where PBEsol shows no level of the defect's own for more electrons, so such a state isn't ruled out.", "At a charge of +2, where it isn't stable, the last carriers may be the band's own, which only so small a cell holds near the defect. With so narrow a gap in r²SCAN the bands are far from parabolic, so the band mass is rough, and so is a shallow level's depth.", "The remaining notes are on the crystal's structure and ground state.", "In r²SCAN+rVV10, a gap as narrow as this crystal's is often half the real one, or less."]}, "run_times": {"this_property": ["Our DFT code, r²SCAN single point, 2 runs (16 atoms): 9 s (3×3×3 k-mesh) and 18 s (5×5×5 k-mesh) on 4 vCPUs (AMD EPYC).", "Our DFT code, r²SCAN single point with band energies (16 atoms, 4×4×4 k-mesh, bands at 32 k-points): 14 s on 16 vCPUs (AMD EPYC).", "Our DFT code, r²SCAN single point with band energies, 3 runs (16 atoms, 4×4×4 k-mesh): from 13 s (bands at 2 k-points) to 17 s (bands at 4 k-points) on 4 vCPUs (AMD EPYC), summing to 45 s.", "Our DFT code, HSE06 single point (16 atoms, 4×4×4 k-mesh): 1.7 min on 16 vCPUs (AMD EPYC).", "Our DFT code, HSE06 single point with band energies (16 atoms, 4×4×4 k-mesh, bands at 2 k-points): 2.8 min on 16 vCPUs (AMD EPYC).", "Our DFT code, r²SCAN DFPT permittivity and Born charges with their ground state (16 atoms, 3×3×3 k-mesh): 91 s on 16 vCPUs (AMD EPYC).", "Our DFT code, r²SCAN DFPT Γ-point phonons with their ground state (16 atoms, 3×3×3 k-mesh): 12 min on 16 vCPUs (AMD EPYC).", "pydefect, finite-size charge corrections, 11 runs: 2 to 5 s each on 4 vCPUs, summing to 37 s.", "Its runs, timed or not, include those on the perfect crystal, and any on an element, but not those behind its hull of competing phases."]}}